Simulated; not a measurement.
{"formula": "Ba6IrAu3", "space_group": "P2_1/c", "property": "electric field gradients and quadrupole couplings", "method": {"name": "r²SCAN", "program": "dft", "known_error": "These runs use's own PAW data, which differ from the ground state's."}, "notes": ["The gradients are for atoms at rest. Vzz is the tensor's principal value of largest size. A coupling is the size of eQVzz/h, for the isotope's tabulated quadrupole moment Q (Stone, IAEA, INDC(NDS)-0833, 2021). A site's number counts its element's sites in the structure's order.", "Spin–orbit coupling is left out, which can move the gradients at and beside Ir and Au. In our tests it moved some heavy elements' by next to nothing, and Bi's in Bi₂Se₃ by over half."], "caution": "Some of these results are doubtful; see the notes after them.", "structure": {"cell": {"a": 7.931, "b": 8.618, "c": 13.738, "beta": 122.19}, "sites": [["Ba", "4e", 0.0891, 0.0551, 0.2401], ["Ba", "4e", 0.2454, 0.6966, 0.0786], ["Ba", "4e", 0.3723, 0.1724, 0.0632], ["Ir", "2a", 0, 0, 0], ["Au", "2d", 0.5, 0, 0.5], ["Au", "4e", 0.3113, 0.1046, 0.7659]], "relaxed_in": "r²SCAN", "starting_structure": "a calculated one from the Alexandria database"}, "values": {"sites": {"Ba1": {"Vzz_1e21_V_per_m2": 4.86, "asymmetry": 0.55, "isotope": "137Ba", "quadrupole_coupling_size_MHz": 27.7, "highest_NQR_line_MHz": 14.6}, "Ba2": {"Vzz_1e21_V_per_m2": -6.16, "asymmetry": 0.69, "isotope": "137Ba", "quadrupole_coupling_size_MHz": 35.1, "highest_NQR_line_MHz": 18.9}, "Ba3": {"Vzz_1e21_V_per_m2": -5.12, "asymmetry": 0.59, "isotope": "137Ba", "quadrupole_coupling_size_MHz": 29.2, "highest_NQR_line_MHz": 15.4}, "Ir": {"Vzz_1e21_V_per_m2": -3.44, "asymmetry": 0.39, "isotope": "191Ir", "quadrupole_coupling_size_MHz": 67.9, "highest_NQR_line_MHz": 34.8}, "Au1": {"Vzz_1e21_V_per_m2": -8.64, "asymmetry": 0.52, "Vzz_axis": "at 82° to its shortest bond (to Ba)", "isotope": "197Au", "quadrupole_coupling_size_MHz": 114, "highest_NQR_line_MHz": 59.7}, "Au2": {"Vzz_1e21_V_per_m2": -9.19, "asymmetry": 0.6, "Vzz_axis": "at 83° to its shortest bond (to Ba)", "isotope": "197Au", "quadrupole_coupling_size_MHz": 122, "highest_NQR_line_MHz": 64.3}}}, "ground_state": {"method": "r²SCAN", "program": "dft", "energy_above_hull_meV_per_atom": null, "magnetic_order": "none"}, "notes_on_the_results": {"notes": ["By Löwdin's projections in the DFT code, Au1's d orbitals hold 9.71 electrons, and dxy + dx²−y² − (dxz + dyz)/2 − dz² is −0.01, with z along the axis of Vzz; Au2's d orbitals hold 9.74 electrons, and dxy + dx²−y² − (dxz + dyz)/2 − dz² is −0.01, with z along the axis of Vzz. These counts move charge from anions to cations, so they compare only between sites with like neighbours, and to about 0.03 electron. A positive imbalance makes Vzz more positive, but uneven p orbitals, which aren't counted, often outweigh it.", "The gradient at Au1 and Au2 is less sure than the known error says. Those of linear gold(I) were 11 to 38% too small, and those of square-planar gold(III) up to 1.9 mm/s off, most of all where the measured one is near zero.", "The gradient at Ir is less sure than the known error says.", "At Ba1, Ba2, Ba3 and Ir, a coarser mesh of k-points may change the gradient by up to a quarter, or by 0.04 × 10²¹ V/m² where it is small.", "The remaining notes are on the crystal's structure and ground state.", "We don't give the energy above the hull, which is in doubt."]}, "run_times": {"this_property": ["r²SCAN single point with electric field gradients (20 atoms, 252 k-points): 71 s on 16 vCPUs (Intel Xeon).", "r²SCAN single point with electric field gradients on a coarser k-mesh as a check (20 atoms, 120 k-points): 4.8 min on 4 vCPUs (Intel Xeon).", "r²SCAN single point (20 atoms, 120 k-points): 38 s on 16 vCPUs (AMD EPYC).", "Together these used 48 vCPU-minutes."]}}